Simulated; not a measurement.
{"formula": "K2Mg(CO3)2", "space_group": "R-3m", "property": "relaxed structure and ground state", "method": {"name": "PBEsol", "program": "dft", "in_general": "The crystal is relaxed with density functional theory in a plane-wave PAW code, using PBEsol, a GGA functional, with spin. DFT starts from a learned potential's guess (PET-MAD or PET-OMat) where that lies near the starting structure, and from the starting structure too where the guess goes far. A few collinear magnetic orders are tried wherever a moment survives, and the relaxation keeps the starting symmetry unless such an order lowers it. All this is at 0 K, for perfectly ordered crystals, without zero-point energy, spin–orbit coupling, a Hubbard U or long-range dispersion forces."}, "values": {"volume_Å3_per_atom": 11.99, "density_g_per_cm3": 2.8, "formation_energy_eV_per_atom": -1.97, "band_gap_eV": 4.08, "least_direct_gap_eV": 4.08, "magnetic_order": "none"}, "structure": {"cell": {"a": 5.151, "c": 17.221}, "sites": [["K", "6c", 0, 0, 0.2111], ["Mg", "3a", 0, 0, 0], ["C", "6c", 0, 0, 0.4042], ["O", "18h", 0.1448, 0.8552, 0.5945]], "relaxed_in": "PBEsol", "starting_structure": "a calculated one from the Materials Project", "before_relaxation": {"space_group": "R-3m", "cell": {"a": 5.16, "c": 17.102}, "sites": [["K", "6c", 0, 0, 0.2105], ["Mg", "3a", 0, 0, 0], ["C", "6c", 0, 0, 0.4041], ["O", "18h", 0.1446, 0.8554, 0.5947]]}}, "notes_on_the_results": {"notes": ["Relaxed K₂Mg(CO₃)₂: space group R-3m, 11 atoms in the primitive cell, 11.99 Å³ per atom, 2.80 g/cm³", "Neighbours: K has 9 O (6 at 2.72 and 3 at 2.92 Å) and 4 C (3 at 3.10 and 1 at 3.33 Å) [3 more O at 3.59 Å]. Mg has 6 O at 2.09 Å [MgO₆ octahedron]. C has 3 O at 1.29 Å and 4 K (3 at 3.10 and 1 at 3.33 Å). O has 1 C at 1.29 Å, 1 Mg at 2.09 Å and 3 K (2 at 2.72 and 1 at 2.92 Å). The shortest K–K distance is 3.35 Å and K–Mg 3.64 Å.", "Formation energy: −1.970 eV per atom, from bcc K (space group Im-3m), hcp Mg (space group P6_3/mmc), graphite (space group P6_3/mmc) and O₂ molecules.", "Magnetism: no moments survive from a start with parallel spins.", "Band gap (PBEsol): 4.08 eV, direct, at Γ."]}, "run_times": {"this_calculation": ["PBEsol single point, 2 runs (11 atoms): 5 s (320 k-points) and 7 s (108 k-points, spin-polarised) on 4 vCPUs (AMD EPYC).", "PBEsol relaxation (11 atoms, 108 k-points, 6 steps): 7 s on 4 vCPUs (AMD EPYC).", "PBEsol single point with band energies, 2 runs (11 atoms, 108 k-points): 5 s (bands at 65 k-points) and 6 s (bands at 3 k-points) on 4 vCPUs (AMD EPYC).", "Together these used 2.0 vCPU-minutes."]}}